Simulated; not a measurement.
{"title": "The binding of Cu–P pairs in Mo", "host": {"structure": "body-centred cubic", "space_group": "Im-3m (229)", "sites_in_the_supercell": 108, "its_shortest_side_Å": 13.4}, "method": "Plane-wave PAW DFT in VASP 6.6.1, at 0 K and with no zero-point energy, in one periodic supercell of the ideal crystal. The learned potential PET-MAD proposed starts, and r²SCAN relaxed them. PBEsol and RPBE are single points on those structures, scaled to each one's own volume, and might themselves prefer others. All three share r²SCAN's corrections for a denser k-mesh and for elastic images. Relaxations were at a fixed lattice, at 420 eV on a 2×2×2 Γ-centred mesh. The pairs' began shaken, and any symmetry that they nearly ended with was then made exact. The guests' values are from final single points at 500 eV, on a 3×3×3 Γ-centred mesh, with Gaussian smearing of 0.2 eV extrapolated to none. The denser mesh is 5×5×5 Γ-centred, with r²SCAN's density held, so VASP warns of its stress and forces, which aren't used. The potential relaxed 16 placings of the pair, and r²SCAN 3 of those: the nearest few, and the potential's lowest. So a lower form, or a bound one further apart, can have been missed. Sites are compared without the correction for images, with a replaced atom going to the bulk. No run with a guest had spin.", "definitions": "A binding energy is the total energy of the two lone guests' cells, less that of the pair's cell and the perfect one, so it's positive where they attract. It's corrected for each cell's elastic energy with its periodic images, by point dipoles in an anisotropic continuum, from r²SCAN's stresses and stiffness in all three methods. Each guest is on the site that r²SCAN found lowest for it alone, of those listed as tried, and may shift in a pair. Only the lowest place of each sort is given, and another, such as a second kind of void, can lie within 0.03 eV. The host lacks only the atoms that the guests replace. No further vacancy, antisite or third guest takes part, and nothing precipitates, though any of those may lie far lower. Spins are collinear, with no spin–orbit coupling. A relaxation volume is that by which the free crystal would swell, and a moment is that in the atom's own sphere. A guest's neighbours are the host's atoms up to 0.35 Å beyond its nearest. A lone guest's offset of under 0.1 Å from its site may only be left from a shaken start.", "lab_check": "Pairs of two substitutional guests narrowly missed one of our marks against measurements. For five first-neighbour pairs of In in Cu and Ag, measured by perturbed angular correlation (tabulated by Baumvol et al., Phys. Rev. B 22, 5115), r²SCAN's mean error is 0.032 eV, or 29% of their mean binding, where the mark was 30%. But its mean error in their differences is 78% of the mean difference, where the mark was 70%. The sign is right in those five, and in five of six others of In in Ag (measured by Sternik and Królas). The sixth, In–Mn, attracts in the lab, while r²SCAN finds next to no binding. No other host, and no non-metal guest, was checked.", "known_errors": "The cell's size is probably the largest error. Going from 108 to 256 atoms moved r²SCAN's binding energy of the closest pair by 0.004 eV (2%) for Al–Al in Cu and 0.005 (10%) for Cu–Cu in Al, but by 0.08 (48%) for Ti–O in Al, whose greatest fell by 0.06 (60%). So one of under about 0.1 eV may be the cell's, even where the methods agree. Relaxing at the coarser settings can leave 0.02 eV, which is 20% of a weak binding of 0.1 eV. In five cases, denser meshes moved r²SCAN's by up to 0.024 eV (at most 14% of a case's largest), and the other two methods', with the shared correction, by up to 0.04 (at most 42%). In two, a higher cutoff with harder datasets moved them by up to 0.008 eV (5%). Those tests moved a lone guest's relaxation volume by up to 1.3 Å³ (20%). A harder search with the same potential, from another seed, found no lower pair in 6 of 6 cases. All these tests were in Al or Cu, but for one of the self-consistent mesh in Mo. Halving the smearing moves a binding energy by 0.005 eV on average (5% of a weak one), and by up to 0.025. No second code has repeated these values.", "host's_volume_per_atom_Å³": {"r²SCAN": 15.7, "PBEsol": 15.36, "RPBE": 16.04}, "lone_guests_in_r²SCAN": {"Cu": {"site": "in place of Mo", "neighbours_Å": "8 Mo at 2.75", "off_its_site_Å": 0.0, "Bader_charge": -0.39, "relaxation_volume_Å³": -3.0, "principal_elastic_dipoles_eV": [-5.0, -5.0, -5.0]}, "P": {"site": "in place of Mo", "other_sites_tried_eV_above_it": {"between the sites": 3.84}, "neighbours_Å": "8 Mo at 2.72", "off_its_site_Å": 0.0, "Bader_charge": -1.01, "relaxation_volume_Å³": -3.9, "principal_elastic_dipoles_eV": [-6.7, -6.7, -6.7]}}, "pairs": [{"distance_Å": 2.64, "binding_energy_eV": {"r²SCAN": -0.036, "PBEsol": -0.059, "RPBE": -0.052}, "of_which_the_corrections_eV": {"for_images": 0.006, "to_the_densest_mesh": -0.049}, "r²SCAN": {"their_sites'_distance_Å": 2.73, "shared_neighbours": 3, "change_in_relaxation_volume_Å³": 0.3, "host's_largest_move_Å": 0.06, "Cu": {"neighbours_Å": "3 Mo at 2.72, 3 Mo at 2.76, 1 Mo at 2.81, 3 Mo at 3.06", "off_its_site_Å": 0.08, "Bader_charge": -0.31}, "P": {"neighbours_Å": "3 Mo at 2.69, 3 Mo at 2.72, 1 Mo at 2.73", "off_its_site_Å": 0.01, "Bader_charge": -0.98}}}, {"distance_Å": 3.29, "binding_energy_eV": {"r²SCAN": 0.14, "PBEsol": 0.157, "RPBE": 0.133}, "of_which_the_corrections_eV": {"for_images": 0.008, "to_the_densest_mesh": -0.039}, "r²SCAN": {"their_sites'_distance_Å": 3.15, "shared_neighbours": 4, "change_in_relaxation_volume_Å³": 0.0, "host's_largest_move_Å": 0.06, "Cu": {"neighbours_Å": "4 Mo at 2.68, 4 Mo at 2.81, 1 Mo at 2.98", "off_its_site_Å": 0.13, "Bader_charge": -0.41}, "P": {"neighbours_Å": "4 Mo at 2.69, 4 Mo at 2.73", "off_its_site_Å": 0.0, "Bader_charge": -1.03}}}, {"distance_Å": 4.45, "binding_energy_eV": {"r²SCAN": 0.016, "PBEsol": 0.015, "RPBE": 0.005}, "of_which_the_corrections_eV": {"for_images": 0.007, "to_the_densest_mesh": -0.029}, "r²SCAN": {"their_sites'_distance_Å": 4.46, "shared_neighbours": 2, "change_in_relaxation_volume_Å³": 0.0, "host's_largest_move_Å": 0.06, "Cu": {"neighbours_Å": "2 Mo at 2.74, 4 Mo at 2.75, 2 Mo at 2.76, 2 Mo at 3.09", "off_its_site_Å": 0.02, "Bader_charge": -0.38}, "P": {"neighbours_Å": "4 Mo at 2.72, 4 Mo at 2.73", "off_its_site_Å": 0.0, "Bader_charge": -1.01}}}], "greatest_binding_energy_of_these_eV": {"r²SCAN": 0.14, "PBEsol": 0.157, "RPBE": 0.133}, "the_methods'_agreement": {"the_closest_form": "repels in r²SCAN, PBEsol and RPBE", "each_method's_lowest_form": "attracts in r²SCAN, PBEsol and RPBE", "methods_that_prefer_another_form_than_r²SCAN's_by_over_0.02_eV": "none"}, "pairing_constant": {"about": "The number of pairs over the product of the lone guests' numbers, all three counted per host atom, in a dilute solution at equilibrium. It's summed over the listed forms that bind, each by its number of orientations, and has no vibrational or magnetic entropy, so it's good only to an order of magnitude at best. It's less sure where a lone guest rattles on its site, as F does in Cu, whose 24 orientations could as well count as one. The guests may not move fast enough to reach it.", "log10_at_100_°C": {"r²SCAN": 2.7, "PBEsol": 2.9, "RPBE": 2.6}, "log10_at_400_°C": {"r²SCAN": 1.9, "PBEsol": 2.0, "RPBE": 1.9}}, "atoms_near_r²SCAN's_lowest_pair_Å": "Cu 0.00 0.00 0.00; P 0.00 0.00 -3.29; Mo 1.59 1.59 1.46; Mo -1.59 -1.59 1.46; Mo -1.59 1.59 1.46; Mo 1.59 -1.59 1.46; Mo 1.56 -1.56 -1.74; Mo -1.56 1.56 -1.74; Mo 1.56 1.56 -1.74; Mo -1.56 -1.56 -1.74; Mo -1.58 -1.58 -4.86; Mo 1.58 -1.58 -4.86; Mo -1.58 1.58 -4.86; Mo 1.58 1.58 -4.86; Mo 0.00 0.00 2.98; Mo 3.09 0.00 -0.14; Mo 0.00 3.09 -0.14; Mo 0.00 -3.09 -0.14; Mo -3.09 0.00 -0.14; Mo 0.00 -3.14 -3.29; Mo -3.14 0.00 -3.29; Mo 3.14 0.00 -3.29; Mo 0.00 3.14 -3.29; Mo 0.00 0.00 -6.43", "doubts": ["Some of these results are doubtful; see the notes after them."], "notes_on_the_results": {"doubts": ["At 2.64 and 4.45 Å, the correction to the densest mesh is over half the size of r²SCAN's binding energy, and a denser one could change it again. The methods share that correction, so their agreement doesn't test it."]}, "run_times": ["a reference's energy against its size, by r²SCAN in VASP (1 atoms): 62 s on 32 vCPUs (AMD EPYC).", "a reference's energy against its size, by PBEsol in VASP (1 atoms): 46 s on 32 vCPUs (AMD EPYC).", "a reference's energy against its size, by RPBE in VASP (1 atoms): 48 s on 32 vCPUs (AMD EPYC).", "a relaxation by r²SCAN at the quick settings, in VASP, 8 runs (108 to 109 atoms): 2,053 to 39,574 s each on 32 vCPUs (AMD EPYC, Intel Xeon).", "the strained host, for its stiffness, by r²SCAN in VASP, 6 runs (1 atoms): 311 to 1,766 s each on 32 vCPUs (AMD EPYC).", "tests of the perfect cell for a distortion and a moment, by r²SCAN in VASP (108 atoms): 12,443 s on 32 vCPUs (AMD EPYC).", "a single point by r²SCAN at the final settings, and on a denser mesh with its density held, in VASP, 7 runs (108 to 109 atoms): 4,517 to 18,829 s each on 32 vCPUs (AMD EPYC, Intel Xeon).", "a search with the learned potential PET-MAD, 5 runs: 21 to 107 s each on 8 vCPUs (AMD EPYC, Intel Xeon).", "a single point by PBEsol at the final settings, in VASP, 6 runs (108 atoms): 833 to 7,663 s each on 32 vCPUs (AMD EPYC, Intel Xeon).", "a single point by RPBE at the final settings, in VASP, 6 runs (108 atoms): 1,189 to 3,555 s each on 32 vCPUs (AMD EPYC, Intel Xeon)."]}